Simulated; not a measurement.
{"formula": "Na3CmCl6", "space_group": "R3", "property": "relaxed structure and formation energy", "method": {"name": "r²SCAN+rVV10", "program": "dft", "known_error": "On compounds of Pa to Cm in our tests, with or without rVV10, it missed over 50 measured formation enthalpies by 0.07 to 0.08 eV per atom and 147 volumes by 2.2% on average."}, "notes": ["DFT took every step of the relaxation. No distortion of lower symmetry was looked for, except any that an order of spins or orbitals brings, so the crystal may be unstable against one.", "The values with spin–orbit coupling rest on a further run, with no atom moved and the spins started along c. All the others leave it out. With Pa to Cm we haven't tested the coupling's effect on the formation energy against measurement, and it can differ much between functionals and between programs.", "The hull is built from a list of measured and predicted phases of these elements, in the same method. Most of those were relaxed by a learned potential and then loosely by DFT, which in a few left the potential's cell as it was.", "In our tests the cohesive energies of Th to Cm missed by up to 1 eV per atom.", "The density takes Cm's mass number as 247.", "A label such as Na1 counts that element's sites, in the structure's order.", "The formation energy is relative to bcc Na, antiferromagnetic distorted double hcp Cm and Cl₂ molecules.", "Nearly all the compounds of Cm from which the hull is built are copies of like elements' compounds, so a missing competing phase is likelier than usual.", "Curium has no stable isotope, so this crystal is radioactive.", "The gap of a halide in r²SCAN+rVV10 is typically 25 to 35% too narrow, by our tests.", "With spin–orbit coupling a gap in r²SCAN+rVV10 is usually too narrow, so it needn't be nearer the real one than the gap without.", "r²SCAN+rVV10 can choose the wrong magnetic order, or give one to a crystal that really has none."], "caution": "Some of these results are doubtful; see the notes after them.", "structure": {"cell": {"a": 6.941, "c": 18.695}, "sites": [["Na", "3a", 0, 0, 0], ["Na", "3a", 0, 0, 0.1994], ["Na", "3a", 0, 0, 0.4956], ["Cm", "3a", 0, 0, 0.6939], ["Cl", "9b", 0.0306, 0.351, 0.7659], ["Cl", "9b", 0.0316, 0.6663, 0.267]], "relaxed_in": "r²SCAN+rVV10", "before_relaxation": {"source": "a guess, made by putting other elements into another crystal's structure, with its cell estimated from like compounds, by learned potentials and a fit to DFT's volumes", "space_group": "R3", "cell": {"a": 7.035, "c": 19}, "sites": [["Na", "3a", 0, 0, 0], ["Na", "3a", 0, 0, 0.2007], ["Na", "3a", 0, 0, 0.4946], ["Cm", "3a", 0, 0, 0.6941], ["Cl", "9b", 0.0322, 0.3446, 0.7656], ["Cl", "9b", 0.0373, 0.6681, 0.2688]]}}, "values": {"formation_energy_eV_per_atom": -2.309, "energy_above_hull_meV_per_atom": 31, "cohesive_energy_eV_per_atom": 3.85, "band_gap_eV": 4.1, "gap_is_direct": false, "least_direct_gap_eV": 4.7, "density_g_per_cm3": 3.38, "volume_Å3_per_atom": 26.0, "magnetic_order": "ferromagnetic", "kind_of_order_is_decided_in_this_method": false, "net_moment_μB_per_formula_unit": 7.0, "formation_energy_with_spin_orbit_eV_per_atom": -2.301, "band_gap_with_spin_orbit_eV": 3.62, "dimensions_of_bonding": 3, "is_polar": true, "nearest_neighbours_Å": {"Cm–Cl": 2.7, "Na–Cl": 2.73}, "neighbours": {"Na1": "6 Cl (3 at 2.73 and 3 at 2.84 Å) [NaCl₆ octahedron, angles 82 to 101°]", "Na2": "6 Cl (3 at 2.74 and 3 at 2.85 Å) [NaCl₆ octahedron, angles 81 to 100°]", "Na3": "6 Cl (3 at 2.73 and 3 at 2.87 Å) [NaCl₆ octahedron, angles 78 to 103°]", "Cm": "6 Cl (3 at 2.70 and 3 at 2.73 Å) [CmCl₆ octahedron, angles 83 to 97°]", "Cl1": "1 Cm at 2.70 Å and 3 Na (1 at 2.73, 1 at 2.84 and 1 at 2.85 Å)", "Cl2": "3 Na (1 at 2.73, 1 at 2.74 and 1 at 2.87 Å) and 1 Cm at 2.73 Å"}, "shortest_distances_of_other_pairs_Å": {"Na–Cm": 3.71, "Na–Na": 3.73}, "lowest_mixture_of_other_formulas": [{"formula": "NaCl", "space_group": "Fm-3m", "share_of_atoms": 0.6, "formation_energy_eV_per_atom": -2.147, "structure_is_from": "the Materials Project"}, {"formula": "CmCl3", "space_group": "P6_3/m", "share_of_atoms": 0.4, "formation_energy_eV_per_atom": -2.631}], "energy_above_that_mixture_meV_per_atom": 31}, "notes_on_the_results": {"notes": ["The lowest orders that were compared lie within 1 meV per magnetic atom of each other, so in this method the crystal would order only below about 10 K, if at all, unless other pairs of spins couple more strongly.", "Through its 6 Cl, Na1 shares a face with 1 Na, edges with 3 Cm, and corners with 9 Na (Na–Cl–Na 120 to 133°). Through its 6 Cl, Na2 shares a face with 1 Na, edges with 3 Na, and corners with 3 Na (Na–Cl–Na 120°) and 6 Cm. Through its 6 Cl, Na3 shares a face with 1 Cm, edges with 3 Na, and corners with 6 Na (Na–Cl–Na 129 to 133°) and 3 Cm. Through its 6 Cl, Cm shares a face with 1 Na, edges with 3 Na, and corners with 9 Na.", "Another structure of this formula, one built by analogy with a form of Na₃YCl₆, in space group P2_1/c, lies 8 meV per atom above the crystal.", "The relaxed crystal is itself among the listed phases, one built by analogy with a form of Na₃SmCl₆.", "The magnetic order is undecided, since the lowest states are too close to rank with confidence.", "The gap depends on the order: in r²SCAN+rVV10 and on the same k-points, another state, with opposed spins and no net moment, has a gap that is 0.08 eV wider.", "The band gap runs from the top of the valence bands at Γ in the majority spin to the bottom of the conduction bands at the zone-boundary point k = (0.5, 0, 0.5) in the other. The least direct gap within one spin lies at a point near k = (0.61, −0.28, 0.06). Here k is in the reciprocal axes of the conventional cell."]}, "run_times": {"relaxation_and_ground_state": ["r²SCAN+rVV10 single point, 3 runs (10 atoms, spin-polarised): from 49 s (50 k-points, light settings) to 1.9 min (50 k-points) on 4 vCPUs (Intel Xeon), summing to 3.6 min.", "r²SCAN+rVV10 single point, 6 runs (spin-polarised): from 18 s (10 atoms, 162 k-points) to 40 s (20 atoms, 100 k-points) on 16 vCPUs, summing to 2.7 min.", "r²SCAN+rVV10 relaxation (10 atoms, 50 k-points, spin-polarised, 6 steps): 99 s on 16 vCPUs (Intel Xeon).", "r²SCAN+rVV10 single point with band energies, 2 runs (10 atoms, 200 k-points, spin-polarised): 45 s (bands at 41 k-points) and 68 s (bands at 40 k-points) on 16 vCPUs (Intel Xeon).", "r²SCAN+rVV10 single point with band energies (10 atoms, 3×3×3 k-mesh, bands at 16 k-points, spin-polarised): 1.7 min on 4 vCPUs (Intel Xeon).", "r²SCAN+rVV10+SOC single point with band energies, 2 runs (10 atoms, 3×3×3 k-mesh): 78 s (bands at 16 k-points) and 3.7 min (with a search for the band edges over many further k-points) on 16 vCPUs (Intel Xeon).", "Together these used 3.4 vCPU-hours."]}}